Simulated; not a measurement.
{"material": "amorphous Hf₆₀Al₄₀ oxide", "nominal_atomic_percent": {"Al": 14.29, "Hf": 21.43, "O": 64.29}, "how_its_cells_were_made": "The learned potential PET-MAD-S 1.6 cooled 6 melts of about 98 atoms (starting temperature 4300 to 4500 K) at 94 to 98 K/ps, with its pressure corrected to DFT's, to 45% of their starting temperature, and then to 300 K in a few ps. VASP, in r²SCAN+rVV10 without spin, then relaxed each glass's atoms and volume at 0 K. Springs kept the hot anions from pairing. So fast a quench leaves more disorder than a real glass has, and the composition may really crystallise or unmix.", "cell": "Number 6 of 6. One cell's values scatter about the glass's.", "atoms_in_the_cell": {"Al": 14, "Hf": 21, "O": 63}, "structure": {"method": "A learned potential's quench, last relaxed in r²SCAN+rVV10 by our DFT code.", "cubic_cell_side_angstrom": 10.644, "positions_angstrom": {"Al": [[3.4, 7.18, 5.77], [4.88, 2.12, 8.11], [4.85, 1.7, 0.86], [7.49, 6.27, 8.43], [8.92, 1.72, 4.19], [1.27, 9.38, 9.02], [5.24, 10.26, 9.24], [2.32, 1.68, 2.75], [3.59, 4.84, 0.93], [9.36, 5.26, 3.1], [6.5, 8.23, 6.04], [5.78, 4.19, 9.98], [1.97, 1.2, 9.01], [0.18, 6.84, 9.03]], "Hf": [[4.97, 4.7, 6.57], [0.48, 3.71, 0.36], [5.71, 0.5, 3.17], [7.97, 6.27, 0.76], [2.37, 5.03, 3.56], [8.49, 8.53, 3.72], [3.51, 7.38, 9.13], [6.81, 0.73, 6.23], [2.78, 2.4, 5.88], [6.24, 8.93, 0.92], [5.88, 5.85, 3.44], [8.2, 1.59, 9.4], [0.85, 9.83, 4.34], [0.97, 4.25, 7.78], [8.52, 9.11, 9.06], [10.55, 0.43, 1.27], [8.18, 4.25, 5.72], [10.12, 1.2, 6.96], [8.09, 2.96, 1.66], [3.59, 10.04, 6.36], [0.06, 6.4, 5.54]], "O": [[6.46, 1.82, 1.73], [0.89, 6.4, 7.43], [2.9, 9.22, 8.15], [2.0, 6.32, 5.06], [8.0, 8.23, 0.2], [0.88, 0.2, 7.93], [10.02, 9.54, 2.73], [4.08, 5.47, 2.49], [7.18, 1.29, 4.24], [4.97, 0.29, 5.04], [4.59, 1.22, 9.76], [8.83, 5.89, 4.75], [6.33, 4.41, 4.86], [8.87, 3.53, 3.72], [10.17, 8.28, 5.01], [7.16, 4.8, 2.15], [1.62, 7.71, 9.8], [0.38, 5.36, 3.64], [10.36, 8.58, 8.57], [7.03, 9.59, 2.71], [6.76, 7.35, 4.5], [4.76, 8.38, 5.94], [4.32, 5.84, 4.91], [4.99, 10.43, 1.31], [2.77, 4.24, 6.76], [8.87, 6.95, 2.49], [2.24, 0.56, 5.22], [0.53, 5.15, 9.59], [0.9, 2.58, 6.56], [6.61, 5.75, 9.88], [4.92, 3.86, 8.51], [1.94, 4.64, 1.5], [1.53, 0.02, 10.31], [1.58, 0.06, 2.71], [4.92, 8.63, 9.89], [4.02, 1.69, 2.48], [7.24, 3.18, 10.34], [9.58, 2.53, 8.35], [2.36, 8.71, 5.35], [1.16, 2.15, 1.51], [1.54, 2.86, 9.37], [7.0, 5.14, 7.19], [9.56, 2.32, 0.3], [9.5, 4.74, 1.3], [4.64, 3.5, 0.54], [3.88, 5.87, 10.26], [9.0, 6.53, 9.31], [8.49, 0.1, 7.72], [6.89, 10.35, 9.88], [3.97, 6.48, 7.4], [6.67, 1.9, 7.98], [10.15, 0.59, 4.96], [9.18, 1.37, 2.49], [8.5, 2.22, 5.95], [7.52, 9.57, 5.5], [9.99, 4.69, 6.6], [9.38, 10.56, 10.28], [3.22, 1.36, 7.68], [2.34, 3.07, 3.97], [7.24, 7.87, 7.69], [5.37, 10.42, 7.5], [4.83, 2.67, 6.26], [6.19, 7.09, 1.7]]}}, "density": {"method": "The volume that VASP's r²SCAN+rVV10 gave after the learned potential's quench.", "known_error": "It was 4% from the measured density (root mean square) in 45 oxide glasses and dense films.", "g_per_cm3": 7.07}, "thermal_conductivity": {"method": "Calculated by the harmonic theory of Allen and Feldman, in r²SCAN+rVV10 without spin, by our plane-wave PAW DFT code. That relaxed the cell's atoms again at its volume, to 0.003 eV/Å, and found its force constants by perturbation theory, at 500 eV and Γ. They were interpolated to 4×4×4 wavevectors, with the long-ranged forces of the Born charges. A mode's diffusivity sums its couplings to the others by the heat flux, and we gave that sum's delta function a Gaussian's standard deviation of 1.3 meV, which is four spacings of the lower half of the modes. The modes have Bose–Einstein statistics, and the structure is frozen at every temperature. Anharmonicity, the long free paths of sound waves, any electrons' heat and a film's interfaces are left out.", "known_error": "It usually reads low, and it failed its check on films. For about 55 bulk oxide glasses at room temperature, it gave a median 0.8 of the measured value, and 0.65 to 1.1 for eight in ten. About a quarter of those were measured as diffusivities, which we multiplied by our own heat capacities. For 19 oxide and nitride films the median was 0.8 too, but that range was 0.5 to 1.6, and it predicted the changes between one laboratory's films no better than assuming none. In–Zn and In–Ga–Zn oxides read 0.45 to 0.75, and no oxide of Hf or Zr could be checked. Other temperatures are nearly unchecked, and the cold values can be much lower still, as Si₃N₄'s was at 100 K.", "at_300_k_w_per_m_k": 0.825, "along_x_y_and_z_at_300_k_w_per_m_k": [0.821, 0.839, 0.817], "by_temperature_w_per_m_k": {"100 K": 0.367, "150 K": 0.529, "200 K": 0.657, "250 K": 0.754, "300 K": 0.825, "400 K": 0.918, "500 K": 0.97, "600 K": 1.0}}, "dielectric_response": {"method": "Perturbation theory in r²SCAN+rVV10 by our DFT code, on a shifted 2×2×2 mesh, with the ions' part from the harmonic modes at Γ. One soft mode can dominate that part in a cell.", "known_error": "These weren't themselves checked against measurements. In 356 oxide cells both constants were a median 2% above those of a method in VASP, whose static constant erred by about 25% against measured oxides. That one was 1.6 to 1.8 times too high for five of nine films with much La or Zr, and only 0.4 to 0.6 of the four highest measured constants, those of Nb₂O₅, SrTa₂O₆, LaLuO₃ and a bismuth borate.", "electronic_dielectric_constant": 3.66, "static_dielectric_constant": 13.1, "mean_born_charges_e": {"Al": 2.93, "Hf": 4.76, "O": -2.24}}, "run_times": ["r²SCAN+rVV10 relaxation, perturbation theory with a field and Allen–Feldman sums in our DFT code (98 atoms): 526 s on 16 vCPUs (AMD EPYC)."]}